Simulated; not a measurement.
{"formula": "GdCu2Ge2", "space_group": "I4/mmm", "property": "magnetic moments under pressure", "method": {"name": "r²SCAN, from cells of slightly less and more volume with the shape and atoms relaxed, at 0 K", "program": "dft", "known_error": "In our tests of r²SCAN on three strongly magnetic metals, the net moment's fall with pressure was within 12% of the measured one in two of them, but three times too small in YFe₂, and in 29 crystals whose d ln m/d ln V was 1 or more, another meta-GGA found no magnetic order in half, and typically differed by a factor of two in the rest."}, "notes": ["The remaining notes are on the crystal's structure and ground state.", "r²SCAN can choose the wrong magnetic order in a metal."], "caution": "The crystal's structure or ground state is in some doubt; see the notes after the results.", "structure": {"cell": {"a": 4.063, "c": 10.226}, "sites": [["Gd", "2a", 0, 0, 0], ["Cu", "4d", 0, 0.5, 0.25], ["Ge", "4e", 0, 0, 0.3793]], "relaxed_in": "r²SCAN", "starting_structure": "a calculated one from the Open Quantum Materials Database"}, "values": {"log_moment_slope_with_log_volume": 0.02, "hydrostatic_bulk_modulus_GPa": 109}, "ground_state": {"method": "r²SCAN", "program": "dft", "energy_above_hull_meV_per_atom": 0, "magnetic_order": "antiferromagnetic"}, "notes_on_the_results": {"notes": ["With 2% less and more volume (steps of 0.02 in ln V), and the shape and atoms relaxed, in the same magnetic order, the pressure changes by +2.28 and −2.08 GPa, which is a bulk modulus of 109 GPa. Each 1% of volume changes a by 0.35% and c by 0.31%.", "The integral of the spin density's size, which is 1.46 μB per atom, changes by −0.04% when squeezed and by +0.05% when stretched, so d ln m/d ln V is 0.02.", "The remaining notes are on the crystal's structure and ground state.", "Learned potentials relaxed some other structures of this formula and put them higher, and DFT didn't calculate them, so one may still be lower."]}, "run_times": {"this_property": ["r²SCAN relaxation in a fixed cell, 9 runs (10 atoms, 576 k-points, spin-polarised): from 30 s (2 steps) to 46 s (3 steps) on 16 vCPUs (AMD EPYC), summing to 6.0 min."]}}